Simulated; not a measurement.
{"formula": "Sr2MnGaO5", "space_group": "Fmmm", "property": "orbital make-up of the electronic states", "method": {"name": "r²SCAN+U (U = 1.7 eV on Mn), with Löwdin's projections of the states", "program": "our DFT code", "known_error": "In our tests on eleven compounds of Cr to Ni, VASP's U, which acts on other orbitals than our DFT code's, gave the d states 1 to 9 points more of the valence edge, in one made the lowest empty state another band's, and moved the d states' centre up by up to 0.4 eV and the anion's p down by up to 0.6 in the five where those were compared, while another choice of orbitals often changes a share by 10 to 60% of itself."}, "notes": ["Our DFT code projects the states on free atoms' orbitals, made orthogonal by Löwdin's method, and our own script averages over energy, so counts and shares are approximate.", "A shell's centre is the mean energy of the middle 80% of its filled states, over all its element's atoms, and its marks are the means around their 10% and 90% points. Its count includes its share of the bonds, so a formally empty shell has one too.", "What a shell has below the lowest energy that is counted, as in the 2s bands of N, O and F, is left out, so its count can be short.", "Energies are from the valence-band top, and states are counted down to −12 eV, or −17 for Ga 4s. A shell may have gaps between its marks, so its centre is a mean and needn't be a level. Weight in a distant band can pull a mark far out, and the centre too.", "The U lowers the filled states of the shell that it acts on and raises the empty ones, so these figures depend on its size.", "The shares of the highest filled and the lowest empty state are means over any states that are degenerate with them. Those within 0.3 eV can differ, since a flatter band nearby can outweigh that state.", "The rest of the states lies in shells that aren't named, such as most elements' outer s, or in no orbital, as between the atoms. Most metals' empty p shells aren't projected on, so their neighbours' counts and shares take in part of that weight.", "The empty d shell of Sr is projected on for the shares, and not for the counts.", "The d shell of Sr is wide enough to take in part of the neighbours' states, so its weight in the filled states can be too high.", "The remaining notes are on the crystal's structure and ground state.", "The crystal lies 21 meV per atom above another structure of this formula, a measured one (COD 1525541) in space group Ima2.", "In our tests on oxides, the gap in r²SCAN with a U missed measured ones by 0.5 eV on average, and was about as often too wide as too narrow.", "r²SCAN+U can choose the wrong magnetic order, or give one to a crystal that really has none."], "caution": "The crystal's structure or ground state is in some doubt; see the notes after the results.", "values": {"filled_shells": {"Mn 3d": {"electrons_per_atom": 4.9, "centre_eV": -3.33, "lower_mark_eV": -5.1, "upper_mark_eV": -0.6}, "Ga 4s": {"electrons_per_atom": 0.5, "centre_eV": -4.97, "lower_mark_eV": -6.1, "upper_mark_eV": -3.4}, "Ga 4p": {"electrons_per_atom": 0.8, "centre_eV": -2.74, "lower_mark_eV": -3.6, "upper_mark_eV": -1.4}, "O 2p": {"electrons_per_atom": 5.2, "centre_eV": -1.92, "lower_mark_eV": -4.5, "upper_mark_eV": -0.5}}, "shares_within_0.3_eV_of_the_valence_band_top_percent": {"O 2p": 67, "Mn 3d": 25, "Ga 4p": 1, "Sr 4d": 1, "Ga 4s": 1, "the rest": 4}, "shares_within_0.3_eV_of_the_conduction_band_bottom_percent": {"Mn 3d": 77, "O 2p": 14, "Sr 4d": 1, "the rest": 8}, "shares_of_the_highest_filled_state_percent": {"O 2p": 65, "Mn 3d": 27, "Ga 4p": 1, "Sr 4d": 1, "the rest": 4}, "shares_of_the_lowest_empty_state_percent": {"Mn 3d": 82, "O 2p": 9, "Sr 4d": 1, "the rest": 8}}, "structure": {"cell": {"a": 7.605, "b": 7.694, "c": 16.49}, "sites": [["Sr", "16m", 0, 0.2384, 0.1385], ["Mn", "8d", 0.25, 0, 0.25], ["Ga", "8g", 0.3174, 0, 0], ["O", "8f", 0.25, 0.25, 0.25], ["O", "8h", 0, 0.3276, 0], ["O", "8i", 0, 0, 0.2547], ["O", "16n", 0.2301, 0, 0.1037]], "relaxed_in": "r²SCAN+U (U = 1.7 eV on Mn)", "starting_structure": "a calculated one from the Materials Project"}, "ground_state": {"method": "r²SCAN+U", "program": "our DFT code", "energy_above_hull_meV_per_atom": 21, "magnetic_order": "antiferromagnetic"}, "notes_on_the_results": {"notes": ["The remaining notes are on the crystal's structure and ground state.", "The crystal's relaxation began in space group C2/m with 18 atoms in the primitive cell, and ended within 0.03 Å of the higher symmetry of space group Fmmm.", "The electrons with a U may settle in several states, and this is the lowest that a search found in this cell."]}, "run_times": {"this_property": ["Our DFT code, r²SCAN+U single point with density of states, 2 runs (18 atoms, 5×5×5 k-mesh, 11×11×11 k-mesh for the density of states, spin-polarised): 97 s to 2.0 min each on 16 vCPUs (AMD EPYC).", "Of these, the runs added for the analysis of the shells (methods run: r²SCAN+U) used 26 vCPU-minutes.", "Of these, the runs added for the analysis of the band edges (methods run: r²SCAN+U) used 33 vCPU-minutes.", "A calculation may also rest on runs that weren't added for it."]}}